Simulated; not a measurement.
{"formula": "Pb9(ClO4)2F16", "space_group": "R-3", "property": "band gap", "method": {"name": "HSE06, without phonons or spin–orbit coupling, but for the values that name the coupling", "program": "dft", "known_error": "In our tests on ten halides of Tl or Pb, HSE06 without spin–orbit coupling missed the measured gap by 0.3 eV on average, either way."}, "notes": ["The change that spin–orbit coupling makes to the gap is from HSE06 made self-consistent with it.", "HSE06's band edges weren't searched for again with the coupling, so its gap with that may really be narrower.", "Coordinates of k are in the reciprocal axes of the conventional cell."], "caution": "The crystal's structure or ground state is in some doubt; see the notes after the results.", "values": {"band_gap_eV": 6.11, "gap_type": "indirect", "valence_top_at": "Γ", "conduction_bottom_at": "zone-boundary point k = (0.5, 0, 0.5)", "least_direct_gap_eV": 6.18, "least_direct_gap_at": "zone-boundary point k = (0.5, 0, 0.5)", "band_gap_with_spin_orbit_eV": 5.77, "least_direct_gap_with_spin_orbit_eV": 5.83}, "structure": {"cell": {"a": 7.328, "c": 36.784}, "sites": [["Pb", "3a", 0, 0, 0], ["Pb", "6c", 0, 0, 0.3419], ["Pb", "18f", 0.0088, 0.36, 0.4181], ["Cl", "6c", 0, 0, 0.1584], ["O", "6c", 0, 0, 0.198], ["O", "18f", 0.0359, 0.8337, 0.1454], ["F", "6c", 0, 0, 0.068], ["F", "6c", 0, 0, 0.2732], ["F", "18f", 0.0058, 0.2374, 0.5986], ["F", "18f", 0.0068, 0.3563, 0.3549]], "relaxed_in": "r²SCAN+rVV10", "starting_structure": "a measured one from the Crystallography Open Database"}, "ground_state": {"method": "r²SCAN+rVV10", "program": "dft", "energy_above_hull_meV_per_atom": 43, "band_gap_eV": 5.23, "band_gap_with_spin_orbit_eV": 4.89, "magnetic_order": "none"}, "notes_on_the_results": {"notes": ["The remaining notes are on the crystal's structure and ground state.", "The ground state's band edges weren't searched for again with spin–orbit coupling, so its gap with that may be too wide."]}, "run_times": {"this_property": ["HSE06 single point with band energies, 2 runs (35 atoms, 16 k-points): 55 s (bands at 1 k-point) and 56 s (bands at 4 k-points) on 16 vCPUs (Intel Xeon).", "HSE06+SOC single point with band energies (35 atoms, 16 k-points, bands at 1 k-point): 5.3 min on 32 vCPUs (Intel Xeon).", "Together these used 3.3 vCPU-hours."]}}